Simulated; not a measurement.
{"formula": "Mg3ZnO4", "space_group": "Cmmm", "property": "point defect", "of": {"defect": "Li on Mg's site", "site": ["Mg", "2a", 0, 0, 0]}, "method": {"name": "r²SCAN supercell at one k-point, searched from several starting structures in PBEsol, corrected for its size, and set against HSE06's band edges", "program": "VASP 6.6.1, with our DFT code for the band edges and the permittivity, and pydefect 0.10.1 for the correction", "known_error": "Twenty-four acceptors' levels were 0.26 eV from measured ones on average, and mostly too deep, and localised holes were up to 0.8 eV too deep; formation energies were 0.5 eV off for Schottky and Frenkel pairs, nearly all in halides, and a like calculation of neutral oxygen vacancies was 0.8 eV off."}, "notes": ["The remaining notes are on the crystal's structure and ground state.", "The gap in r²SCAN is typically 20 to 30% too narrow, by our tests."], "caution": "Some of these results are doubtful; see the notes after them.", "values": {"host_band_gap_eV": 5.29, "stable_charges": [0, -1], "further_charges_may_be_stable": true, "transition_levels": [{"charges": "0/-1", "above_valence_band_eV": 1.19, "below_conduction_band_eV": 4.1, "kind": "hole localised at the defect"}], "formation_energy_with_fermi_level_at_valence_band_top_eV": {"+1": 1.67, "0": 1.03, "-1": 2.21}, "formation_energy_with_fermi_level_in_mid_gap_eV": -0.43, "growth_for_these_energies": {"favours_the_defect": "most", "chemical_potentials_from_elements_at_0_K_eV": {"Li": -2.47, "Mg": -4.85}, "in_equilibrium_with": ["the phases into which the crystal would decompose, in its place", "O₂ gas at 1000 K and 1 bar", "solid MgO from the Materials Project", "solid ZnO from the Materials Project", "solid Li₁₀Zn₄O₉ from the Materials Project"]}, "unpaired_electrons": {"0": 1, "-1": 0}}, "structure": {"cell": {"a": 5.965, "b": 8.44, "c": 2.987}, "sites": [["Mg", "2a", 0, 0, 0], ["Mg", "4f", 0.25, 0.25, 0.5], ["Zn", "2b", 0.5, 0, 0], ["O", "4h", 0.2452, 0, 0.5], ["O", "4i", 0, 0.2473, 0]], "relaxed_in": "r²SCAN", "starting_structure": "a calculated one from the Alexandria database"}, "ground_state": {"method": "r²SCAN", "program": "our DFT code", "energy_above_hull_meV_per_atom": 24, "magnetic_order": "none"}, "notes_on_the_results": {"notes": ["Charges from +1 to −1 were calculated, in a supercell of 96 atoms whose images lie 10.3 Å apart. There, at one mean-value k-point, away from Γ, VASP relaxed ten defect structures with PBEsol, and then, with r²SCAN, the best at each charge that the defect held. A relaxation stops, often at its first step in the second functional, once it is predicted to gain under 4 meV more in the first or 8 meV in the second, and that gain is counted. One that runs out of steps may have up to 50 meV left. The size correction (after Kumagai and Oba) uses a static permittivity of 12.0 to 12.8 by axis. Of two sites it is on the one that is lowest at a charge of −1, by 0.07 eV in PBEsol. Its other charges were started only there, and on another site its levels may differ.", "Aligned by the mean electrostatic potential, HSE06's valence-band top lies 0.94 eV below r²SCAN's, and its conduction-band bottom 0.16 eV above r²SCAN's, whose gap is 4.19 eV with the supercell's settings. Unless it is said below, a deep level stays put while those edges move, so its depth changes by that edge's shift.", "At the level (0/−1) the hole is localised on and around one Zn (one with 6 O neighbours). Its energy is taken from the orbital that it empties, in the distorted cell with that orbital filled, since r²SCAN would spread it out, and moves with the valence-band top from r²SCAN to HSE06. In our tests holes that spread this far over their neighbours came out 0.2 to 0.3 eV too deep in a cell of the usual size. It isn't known whether the defect can turn positive, since no starting structure put a second hole into the first one's distortion.", "At a charge of −1, it has 6 O at 2.12 to 2.15 Å, where Mg had 6 O at 2.09 Å. At a charge of 0 the defect has the localised hole. 31% of its orbital is on one Zn, with 38% in all on two O nearby. The Zn's 6 bonds to O, of 2.08 to 2.14 Å, shorten by between 0.03 and 0.12 Å.", "At a charge of +1 it or the atoms near it can rearrange, but the best such structure that was found misses being stable by 0.64 eV where it comes nearest: it has 6 O at 1.90 to 2.26 Å, where Mg had 6 O at 2.09 Å, and lies 0.3 Å off the site.", "These energies put the crystal 24 meV per atom above its competing phases of other formulas, which is within the functional's error, so it is taken as level with them, which narrows the chemical potentials' range or fixes them.", "The following capture's numbers are only for information, and aren't settled, since the carrier is loosely trapped, and in GaN such a one's emission came out 0.8 eV too low. At a charge of 0 the defect can capture an electron from the conduction-band bottom, which frees 4.10 eV. The atoms then move, by 1.1 amu^½ Å in mass-weighted distance, and give 0.91 eV to phonons, so the emission peaks at 3.20 eV. Of that relaxation, 0.40 eV is the correction for the cell's size, mostly for the ions' polarisation beyond it. The motion and its forces are only those within the cell. By the forces that set off that motion, the phonons' mean energy is 72 meV, and so the Huang–Rhys factor is 13. That makes the band 0.60 eV wide at half its height in the cold, and 0.64 eV at 300 K. The two states' parabolas cross 2.8 eV up, which is the classical barrier to capture without light. Any error in HSE06's gap passes into these energies.", "By this method a hole also traps itself in the perfect crystal, by 0.63 eV, so no more than the rest of its depth binds it to the defect.", "O₂ is taken as no richer than at 1000 K and 1 bar, and all else is at 0 K. With the Fermi level less than 3.08 eV below the conduction-band bottom its energy is below zero, so it would form until it had pushed the Fermi level back.", "Only the nearest neighbours are listed, so longer bonds may be left out. HSE06 often makes so wide a gap too narrow, by a few tenths of an eV or, in the widest, by over 2 eV, so levels may lie further from one edge or both than is given, and one just inside the true gap may be missed. The edges' error also passes into the formation energies of charged states, and of those with a shallow or localised carrier.", "Another form of this crystal is 1 meV per atom lower, so this one may be unstable to a distortion that this supercell can't hold."]}, "run_times": {"this_property": ["Our DFT code, r²SCAN single point (8 atoms, 120 k-points): 3 s on 4 vCPUs (AMD EPYC).", "Our DFT code, HSE06 single point with band energies (8 atoms, 105 k-points, bands at 4 k-points): 17 s on 16 vCPUs (Intel Xeon).", "Our DFT code, r²SCAN single point with band energies (8 atoms, 250 k-points, bands at 4 k-points): 4 s on 4 vCPUs (AMD EPYC).", "Our DFT code, r²SCAN DFPT Γ-point phonons, permittivity and Born charges with their ground state (8 atoms, 120 k-points, further k-points of its own for the field's response): 10 s on 16 vCPUs (AMD EPYC).", "pydefect, finite-size charge corrections, 13 runs: 2 to 5 s each on 4 vCPUs, summing to 36 s.", "Its runs, timed or not, include those on the perfect crystal, and any on an element, but not those behind its hull of competing phases."]}}